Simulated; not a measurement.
{"formula": "C12H10Eu2O16", "space_group": "P-1", "property": "surface energy and band edges", "of": {"face": "(0 1 -2)", "termination": "H, with H (out of HO) at 0.15 Å, O at 0.39 Å, O (out of HO) at 0.56 Å and O at 0.86 Å beneath it as cut"}, "method": {"name": "r²SCAN+rVV10 on a slab", "program": "dft"}, "notes": ["The cut isn't flat, but goes round some atoms.", "The cut breaks 4.1 Eu–O (2.36 to 2.40 Å) bonds per nm², besides 4.1 H···O (1.68 to 1.78 Å) hydrogen bonds, for the two new faces together.", "The slab is bare and stoichiometric. A learned potential (PET-OMat) chose its cut and starting positions, from which r²SCAN+rVV10 relaxed it.", "The remaining notes are on the crystal's structure and ground state.", "r²SCAN puts Eu's filled 4f levels too high, which narrows the gap of a compound of divalent Eu or closes it, and its volume can be 5% too small. It also binds trivalent Eu too weakly, by about 0.6 eV for each Eu atom beyond its usual error, in our test against measurement.", "Beside the open 4f shell of trivalent Ce, Eu or Yb, the gap in r²SCAN+rVV10 usually opens at the 4f levels, and was 4 to 8 times too narrow in our tests on five oxides.", "r²SCAN+rVV10 can choose the wrong magnetic order, or give one to a crystal that really has none."], "caution": "Some of these results are doubtful; see the notes after them.", "values": {"surface_energy_J_per_m2": null, "ionisation_energy_eV": null, "electron_affinity_eV": null}, "structure": {"cell": {"a": 5.974, "b": 8.687, "c": 8.996, "alpha": 110.21, "beta": 111.67, "gamma": 90.86}, "sites": [["Eu", "2i", 0.2034, 0.1428, 0.3124], ["H", "2i", 0.0185, 0.163, 0.6027], ["H", "2i", 0.1602, 0.7692, 0.5316], ["H", "2i", 0.2936, 0.8627, 0.9712], ["H", "2i", 0.2504, 0.5075, 0.1679], ["H", "2i", 0.3084, 0.7673, 0.7895], ["C", "2i", 0.1897, 0.2041, 0.9337], ["C", "2i", 0.3572, 0.3547, 0.9693], ["C", "2i", 0.363, 0.5045, 0.0962], ["C", "2i", 0.3838, 0.5324, 0.5081], ["C", "2i", 0.4965, 0.3495, 0.8724], ["C", "2i", 0.4817, 0.8105, 0.2545], ["O", "2i", 0.0158, 0.8229, 0.5069], ["O", "2i", 0.0494, 0.1223, 0.778], ["O", "2i", 0.1903, 0.1675, 0.0566], ["O", "2i", 0.2029, 0.819, 0.8456], ["O", "2i", 0.187, 0.4362, 0.4211], ["O", "2i", 0.4199, 0.9261, 0.1995], ["O", "2i", 0.417, 0.6822, 0.6099], ["O", "2i", 0.4883, 0.1826, 0.5981]], "relaxed_in": "r²SCAN+rVV10", "starting_structure": "a measured one from the Crystallography Open Database", "slab": {"atoms": 120, "thickness_A": 12.5, "surface_cell": {"a": 5.97, "b": 16.36, "gamma": 98.4}}}, "ground_state": {"method": "r²SCAN+rVV10", "program": "dft", "energy_above_hull_meV_per_atom": 90, "magnetic_order": "ferromagnetic", "kind_of_order_is_decided_in_this_method": false}, "notes_on_the_results": {"notes": ["More than 3.5 Å below the face, neighbouring atoms move 1.0 Å against each other as the slab relaxes, so it may no longer be a piece of this crystal. So its figures are unreliable, and none is given as a value.", "The remaining notes are on the crystal's structure and ground state.", "Its Eu has a moment of about 6 μB, which marks it as trivalent, or nearly so. The real trivalent ion has no moment in its ground state, since its orbital moment, which is left out here, cancels its spin. r²SCAN+rVV10 also puts its one empty majority-spin 4f level at or just above the Fermi level, which closes any real gap or makes it far too narrow.", "The magnetic order is undecided, since the lowest states are too close to rank with confidence.", "The gap depends on the order: in r²SCAN+rVV10 and on the same k-points, another state, with opposed spins and no net moment, has a gap that is 0.06 eV wider."], "on_the_method": {"known_error": "None applies, since it gives no value."}}, "run_times": {"this_property": ["The learned potential PET-OMat, first guess at the structure, which DFT may not use (40 atoms): 16 s on 4 vCPUs (AMD EPYC).", "The learned potential PET-OMat, screening and relaxations of candidate slabs, 5 runs: from 9 s (at most 96 atoms) to 22 min (at most 200 atoms, 10 faces) on 16 vCPUs (AMD EPYC), summing to 41 min.", "r²SCAN+rVV10 relaxation in a fixed cell, 6 runs (spin-polarised, cell with vacuum): from 1.8 min (80 atoms, 12 k-points, 7 steps) to 11 min (120 atoms, 35 k-points, 9 steps) on 16 vCPUs (AMD EPYC), summing to 46 min.", "r²SCAN+rVV10 single point, 10 runs (spin-polarised): from 34 s (40 atoms, 84 k-points) to 6.6 min (120 atoms, 70 k-points, cell with vacuum) on 16 vCPUs (AMD EPYC), summing to 29 min.", "r²SCAN+rVV10 single point with band energies, 4 runs (spin-polarised): from 17 s (40 atoms, 24 k-points, bands at 1 k-point) to 9.1 min (120 atoms, 70 k-points, bands at 29 k-points, cell with vacuum) on 16 vCPUs (AMD EPYC), summing to 18 min.", "HSE06 single point with band energies (40 atoms, 24 k-points, bands at 6 k-points, spin-polarised): 2.1 min on 16 vCPUs (AMD EPYC).", "HSE06 single point, 2 runs (spin-polarised, cell with vacuum): 7.6 min (120 atoms, 4 k-points) and 11 min (80 atoms, 12 k-points) on 16 vCPUs (AMD EPYC).", "Together these used 41 vCPU-hours.", "These runs were for 3 cuts of its faces together."]}}